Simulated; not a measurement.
{"formula": "LaYbS3", "space_group": "Pnma", "property": "spontaneous polarisation and its reversal", "method": {"name": "the symmetry of the structure as r²SCAN relaxed it, within 0.03 Å", "program": "dft", "known_error": "A shallow polar well can be lost in this method, as that of SbSI, a real ferroelectric, was in our tests."}, "notes": ["The values leave out spin–orbit coupling.", "The remaining notes are on the crystal's structure and ground state.", "r²SCAN binds trivalent Yb too weakly, by about 0.6 eV for each Yb atom beyond its usual error, and divalent YbCl₂ by 0.4, in our tests against measurement. It also puts Yb's filled 4f levels too high, which narrows the gap of a compound of divalent Yb or closes it.", "The ground state's band edges weren't searched for again with spin–orbit coupling, so its gap with that may be too wide. The ground state's two gaps alone don't show whether spin–orbit coupling has inverted the bands.", "Beside the open 4f shell of trivalent Ce, Eu or Yb, the gap in r²SCAN usually opens at the 4f levels, and was 4 to 8 times too narrow in our tests on five oxides.", "r²SCAN can choose the wrong magnetic order, or give one to a crystal that really has none."], "caution": "The crystal's structure or ground state is in some doubt; see the notes after the results.", "values": {"spontaneous_polarisation_μC_per_cm2": 0}, "structure": {"cell": {"a": 7.418, "b": 9.958, "c": 6.665}, "sites": [["La", "4c", 0.0939, 0.25, 0.463], ["Yb", "4a", 0, 0, 0], ["S", "4c", 0.4531, 0.25, 0.6326], ["S", "8d", 0.1873, 0.5678, 0.6766]], "relaxed_in": "r²SCAN", "starting_structure": "a calculated one from the Materials Project"}, "ground_state": {"method": "r²SCAN", "program": "dft", "energy_above_hull_meV_per_atom": 67, "magnetic_order": "antiferromagnetic", "kind_of_order_is_decided_in_this_method": false}, "notes_on_the_results": {"notes": ["The polar starting structure relaxes into one that isn't polar, and so has nothing to reverse.", "The remaining notes are on the crystal's structure and ground state.", "The crystal's relaxation began in space group Pna2_1 with 20 atoms in the primitive cell, and ended within 0.03 Å of the higher symmetry of space group Pnma.", "Another structure of this formula, a measured one (COD 1532896) in space group Cmcm, lies 15 meV per atom below the crystal.", "The magnetic order is undecided, since the lowest states are too close to rank with confidence."]}}